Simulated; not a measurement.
{"formula": "Hf3Mo2Zn", "space_group": "Cmmm", "property": "optical response and colour of a metal", "method": {"name": "r²SCAN", "program": "dft", "known_error": "In our tests on 21 metals, its reflectance near 633 nm missed the measured one by 4 percentage points in the median, but by 19 to 28 in copper, TiN and AuAl₂, and in an earlier test by 38 in VN."}, "notes": ["The spectrum is that of independent particles, without local fields or spin–orbit coupling. The free electrons' damping isn't calculated, but taken as 0.1 eV. The transitions between bands are smeared by 0.1 eV, and their lifetimes, which would smooth peaks and dips, are left out.", "A reflectance is a flat surface's at normal incidence, and the colour is that of its mirror reflection in daylight. They and ε are means over polarisations. The film is free-standing and has that mean ε, and the sunlight is AM1.5G. The sphere is far smaller than the wavelength, and a value for a range is a mean over photon energy. The dip is the lowest clear local minimum from 390 to 750 nm, and its place is only rough.", "The lowest plasmon is taken as the first energy at which ε₁ rises through zero with an ε₂ under 2, or under 5 if that zero is sharp. The strongest peak of energy loss can lie far higher. Over 8 eV ε₁ often grazes zero, so the plasmon can be many eV wide, and another zero could have counted. Its energy hasn't been tested against measurement."], "values": {"unscreened_plasma_energy_of_free_electrons_eV": 4.86, "least_unscreened_plasma_energy_over_polarisations_eV": 4.15, "polarisation_of_plasmon_and_onset": "along c", "lowest_plasmon_eV": 19.67, "interband_onset_eV": null, "reflectance_percent": {"450 nm": 47, "550 nm": 46, "633 nm": 51, "650 nm": 52}, "permittivity_at_633_nm": {"ε1": 0.0, "ε2": 17}, "dip_in_reflectance": {"wavelength_nm": 500, "reflectance_percent": 42}, "interband_ε2": {"0.5 eV": 74, "0.75 eV": 51, "1 eV": 44, "1.25 eV": 33, "1.5 eV": 20, "2 eV": 16, "3 eV": 21, "5 eV": 11}, "plasmonic_quality_−ε1/ε2_at_633_nm": 0.0, "colour_CIELAB": {"L*": 74, "a*": 6, "b*": 0, "C*": 6}, "sunlight_absorbed_by_an_opaque_piece_percent": 40, "daylight_through_a_10_nm_film_percent": 29, "width_of_hyperbolic_range_eV": 0.0, "absorption_of_a_small_sphere_in_water_um2_per_um3": {"400 to 700 nm": 13, "700 to 1350 nm": 5.3}, "mean_interband_ε2_from_800_to_2500_nm": 42}, "structure": {"cell": {"a": 4.667, "b": 13.699, "c": 3.398}, "sites": [["Hf", "2a", 0, 0, 0], ["Hf", "4i", 0, 0.3275, 0], ["Mo", "4j", 0, 0.1625, 0.5], ["Zn", "2c", 0.5, 0, 0.5]], "relaxed_in": "r²SCAN", "starting_structure": "a calculated one from the Alexandria database"}, "ground_state": {"method": "r²SCAN", "program": "dft", "energy_above_hull_meV_per_atom": 81, "magnetic_order": "none"}, "notes_on_the_results": {"notes": ["The free electrons' plasma energy is 4.86 eV (4.2 along a, 4.3 along b and 5.9 along c). The plasmon is given for light polarised along c, where the crystal conducts best. That polarisation's ε₁ first rises through zero at 2.14 eV, but with an ε₂ of 13 that is too damped to count as a plasmon. The lowest zero that is sharp, or has little loss, is the plasmon at 19.67 eV.", "Up to 8 eV, the mean ε₂ of the transitions between bands has a local peak of 21 at 3.1 eV. For light polarised along c, the ε₂ of the transitions between bands is already over 1 at 0.3 eV, the lowest energy that is looked at, so no onset is given. A clear window, in which it stays under 1 just above the plasmon, is looked for only where the plasmon lies under 5 eV.", "At 633 nm, by axis, ε is 3.2 + 20i along a, −1.4 + 16i along b and −1.9 + 14i along c.", "Between 0.5 and 5 eV, a small sphere of it in water absorbs with its most prominent peak at 2.28 eV, where its cross-section for each volume is 15 μm² per μm³ and ε is 2.5 + 11i for the polarisation that absorbs most. By 5 eV that cross-section has risen further, to 49. The sphere's plasmon needs ε₁ near −3.5 and a small ε₂.", "From 1.72 eV to 2.13 eV, ε₁ is negative for one polarisation and positive for another, and that is the widest of several such stretches. But to count as hyperbolic it has to be larger in size than ε₂ in both, and no such range is 0.05 eV wide. Within that stretch it comes nearest at 1.89 eV, where ε is 3.3 + 19i along a, −2.4 + 17i along b and −2.7 + 15i along c."]}, "run_times": {"this_property": ["r²SCAN single point with independent-particle optics (6 atoms, 560 k-points, 140-point k-mesh for the optics, 119 bands, k·p interpolation between the k-points): 70 s on 4 vCPUs (AMD EPYC)."]}}